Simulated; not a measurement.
{"formula": "Fe2VSn", "space_group": "Fm-3m", "property": "relaxed structure and ground state", "method": {"name": "rVV10", "program": "VASP 6.6.1", "in_general": "The crystal is relaxed with density functional theory in VASP, a plane-wave PAW code, using rVV10, a nonlocal van der Waals functional, with spin. DFT starts from a learned potential's guess (PET-MAD or PET-OMat) where that lies near the starting structure, and from the starting structure too where the guess goes far. A few collinear magnetic orders are tried wherever a moment survives, and the relaxation keeps the starting symmetry unless such an order lowers it. All this is at 0 K, for perfectly ordered crystals, without zero-point energy, spin–orbit coupling or a Hubbard U. VASP gives the energies, forces and stresses, and our own optimiser moves the atoms and the cell, with the stress corrected for the finite cutoff.", "caveats": ["This functional's exchange is a GGA's, which makes a magnetic insulator's gap far too narrow, or closes it. In our test rev-vdW-DF2 gave NiCl₂ 1.0 eV, where HSE06 gave 4.2."]}, "notes": ["This functional's exchange is a GGA's, which makes a magnetic insulator's gap far too narrow, or closes it. In our test rev-vdW-DF2 gave NiCl₂ 1.0 eV, where HSE06 gave 4.2."], "values": {"volume_Å3_per_atom": 13.77, "density_g_per_cm3": 8.48, "formation_energy_eV_per_atom": 0.002, "band_gap_eV": 0.0, "magnetic_order": "antiferromagnetic", "net_spin_moment_μB_per_formula_unit": 0.0, "largest_atomic_spin_moment_μB": 1.37}, "structure": {"cell": {"a": 6.039}, "sites": [["Fe", "8c", 0.25, 0.25, 0.25], ["V", "4a", 0, 0, 0], ["Sn", "4b", 0.5, 0.5, 0.5]], "relaxed_in": "rVV10", "starting_structure": "a measured one from the Crystallography Open Database", "before_relaxation": {"space_group": "Fm-3m", "cell": {"a": 5.959}, "sites": [["Fe", "8c", 0.25, 0.25, 0.25], ["V", "4a", 0, 0, 0], ["Sn", "4b", 0.5, 0.5, 0.5]]}}, "measured": ["Measured at an unlisted temperature: a = 5.959 Å (Buschow et al., Journal of Magnetism and Magnetic Materials 38, 1, 1983; COD 1523356). The relaxed volume is 4.1% larger."], "notes_on_the_results": {"notes": ["Relaxed Fe₂VSn: space group Fm-3m, 4 atoms in the primitive cell, 13.77 Å³ per atom, 8.48 g/cm³", "Neighbours: Fe has 4 V at 2.62 Å, 4 Sn at 2.62 Å and 6 Fe at 3.02 Å. V has 8 Fe at 2.62 Å and 6 Sn at 3.02 Å. Sn has 8 Fe at 2.62 Å and 6 V at 3.02 Å.", "Formation energy: 0.002 eV per atom, from ferromagnetic bcc Fe (space group Im-3m), bcc V (space group Im-3m) and grey Sn (space group Fd-3m).", "Magnetism: antiferromagnetic, with no net moment. Spins are opposed in 1/3 of the Fe–Fe pairs at 3.02 Å and in 2/3 at 4.27 Å. The spins form alternating (100) layers, 3.0 Å apart. The moments within atomic spheres, whose radii are about 0.4 of each atom's shortest bond and so grow with it, are Fe ±1.37 μB.", "This is the lowest state found from 13 collinear starts. On the structure relaxed from parallel spins, rougher runs with fewer k-points give the states these energies in meV per Fe, by the share of Fe–Fe pairs that are opposed: this order (1/3 at 3.00 Å), −54; half at 3.00 Å, −5.5; parallel (0.6 μB on Fe), 0; 2/3 at 3.00 Å (1.0 μB on Fe), +0.9; all at 3.00 Å (0.6 μB on Fe), +61. With each relaxed and with the full k-points, this state lies 71 meV per Fe below parallel spins. The list leaves out further states, from +6.9 up.", "This order strains the crystal by up to 2.9%, which is averaged out in the structure above.", "Band gap (rVV10): none, so it is a metal. The density of states at the Fermi level, averaged over about 0.1 eV, is 0.52 per eV per atom."]}, "run_times": {"this_calculation": ["VASP, rVV10 single point, 19 runs: from 17 s (4 atoms, 432 k-points, light settings) to 6.8 min (4 atoms, 5×5×5 k-mesh, spin-polarised, light settings) on 16 vCPUs, summing to 32 min.", "The learned potential PET-OMat, finite-difference Hessian to precondition DFT's relaxation, 8 runs: from 6 s to 12 s (both of those: 8 atoms) on 4 vCPUs (Intel Xeon), summing to 57 s.", "VASP, rVV10 relaxation, 8 runs (spin-polarised): from 1.7 min (4 atoms, 7×7×7 k-mesh, 3 steps) to 19 min (8 atoms, 150 k-points, 8 steps) on 16 vCPUs, summing to 56 min.", "VASP, rVV10 single point with band energies (8 atoms, 400 k-points, bands at 123 k-points, spin-polarised): 5.6 min on 16 vCPUs (AMD EPYC).", "Together these used 25 vCPU-hours."]}}